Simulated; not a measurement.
{"formula": "K3P6N11", "space_group": "P4_132", "property": "band gap", "method": {"name": "HSE06, without phonons or spin–orbit coupling, but for the values that name the coupling", "program": "dft", "known_error": "In our tests on crystals other than halides to which it gave 4 to 6 eV, HSE06 missed 14 measured band gaps by 0.4 eV on average, nearly always too narrow, and 28 edges of absorption by as much, either way."}, "values": {"band_gap_eV": 5.4, "gap_type": "direct", "valence_top_at": "Γ", "conduction_bottom_at": "Γ", "least_direct_gap_eV": 5.4, "band_gap_with_spin_orbit_eV": 5.4}, "structure": {"cell": {"a": 10.409}, "sites": [["K", "4a", 0.375, 0.375, 0.375], ["K", "8c", 0.7506, 0.7506, 0.7506], ["P", "24e", 0.0334, 0.8221, 0.5516], ["N", "8c", 0.2037, 0.2037, 0.2037], ["N", "12d", 0.125, 0.1976, 0.4476], ["N", "24e", 0.0139, 0.3556, 0.2791]], "relaxed_in": "r²SCAN", "starting_structure": "a calculated one from the Materials Project"}, "ground_state": {"method": "r²SCAN", "program": "dft", "energy_above_hull_meV_per_atom": 0, "band_gap_eV": 4.57, "magnetic_order": "none"}, "notes_on_the_results": {"notes": ["Spin–orbit coupling doesn't change the gap in r²SCAN on this structure, and so is taken not to change HSE06's."]}, "run_times": {"this_property": ["HSE06 single point with band energies (80 atoms, 4 k-points, bands at 2 k-points): 38 s on 32 vCPUs (Intel Xeon).", "r²SCAN+SOC single point with band energies (80 atoms, 3×3×3 k-mesh, with a search for the band edges over many further k-points): 6.0 min on 16 vCPUs (AMD EPYC).", "Together these used 1.9 vCPU-hours.", "Of these, the runs added for a study of the band edges with spin–orbit coupling (methods run: r²SCAN+SOC) used 97 vCPU-minutes.", "A calculation may also rest on runs that weren't added for it."]}}